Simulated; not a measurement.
{"formula": "Rb2LiYCl6", "space_group": "Fm-3m", "property": "electric field gradients and quadrupole couplings", "method": {"name": "r²SCAN+rVV10", "program": "dft", "known_error": "In our tests on 74 crystals, 83 quadrupole couplings of various elements lay typically 10% from the measured ones, and within 25% four times in five, though small ones can be far off."}, "notes": ["The gradients are for atoms at rest. Vzz is the tensor's principal value of largest size. A coupling is the size of eQVzz/h, for the isotope's tabulated quadrupole moment Q (Stone, IAEA, INDC(NDS)-0833, 2021).", "The remaining notes are on the crystal's structure and ground state.", "The gap of a halide in r²SCAN+rVV10 is typically 25 to 35% too narrow, by our tests."], "structure": {"cell": {"a": 10.249}, "sites": [["Rb", "8c", 0.25, 0.25, 0.25], ["Li", "4a", 0, 0, 0], ["Y", "4b", 0.5, 0.5, 0.5], ["Cl", "24e", 0.2455, 0, 0]], "relaxed_in": "r²SCAN+rVV10", "starting_structure": "a calculated one from the Materials Project"}, "values": {"sites": {"Rb": {"Vzz_1e21_V_per_m2": 0.0}, "Li": {"Vzz_1e21_V_per_m2": 0.0}, "Y": {"Vzz_1e21_V_per_m2": 0.0}, "Cl": {"Vzz_1e21_V_per_m2": 3.57, "asymmetry": 0.0, "Vzz_axis": "along ⟨100⟩ (along its bonds to Li and Y)", "isotope": "35Cl", "quadrupole_coupling_size_MHz": 7.05, "highest_NQR_line_MHz": 3.52}}}, "ground_state": {"method": "r²SCAN+rVV10", "program": "dft", "energy_above_hull_meV_per_atom": 2, "magnetic_order": "none"}, "notes_on_the_results": {"notes": ["Among the atoms of Cl, Vzz lies along 3 different directions.", "By Löwdin's projections, Cl's p orbital along the axis of Vzz holds 1.82 electrons, and the two across it 1.90 each on average. These counts move charge from anions to cations, so they compare only between sites with like neighbours, and to about 0.03 electron. In our tests an imbalance of under 0.2 electron followed the gradient poorly."]}, "run_times": {"this_property": ["r²SCAN+rVV10 single point with electric field gradients (10 atoms, 5×5×5 k-mesh): 6 s on 4 vCPUs (AMD EPYC).", "r²SCAN+rVV10 single point (10 atoms, 5×5×5 k-mesh): 18 s on 4 vCPUs (Intel Xeon).", "Together these used 96 vCPU-seconds."]}}